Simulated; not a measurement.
{"formula": "Eu(BH4)2", "space_group": "Pbcn", "property": "band gap and magnetic moments under pressure", "method": {"name": "r²SCAN, from cells of slightly less and more volume with the shape and atoms relaxed, at 0 K", "program": "dft", "known_error": "In our tests of r²SCAN on nine mostly stiff crystals without moments, the gap's dE/d ln V was on average 1.0 eV from the measured one and its dE/dP 7 meV per GPa, though a soft crystal's error per GPa can be many times that, and those tests say nothing of a magnet's slopes."}, "notes": ["The remaining notes are on the crystal's structure and ground state.", "r²SCAN can make the volume of a compound of divalent Eu 5% too small.", "r²SCAN puts europium's filled 4f states too high, so the real gap may be much wider than r²SCAN's.", "r²SCAN can choose the wrong magnetic order, or give one to a crystal that really has none."], "caution": "The crystal's structure or ground state is in some doubt; see the notes after the results.", "structure": {"cell": {"a": 6.654, "b": 8.569, "c": 7.368}, "sites": [["Eu", "4c", 0, 0.1362, 0.25], ["B", "8d", 0.2546, 0.4009, 0.0938], ["H", "8d", 0.1662, 0.319, 0.985], ["H", "8d", 0.2843, -0.0372, 0.5622], ["H", "8d", 0.2094, 0.3734, 0.2509], ["H", "8d", 0.0637, 0.1228, 0.5838]], "relaxed_in": "r²SCAN", "starting_structure": "a calculated one from the Materials Project"}, "values": {"gap_slope_with_pressure_meV_per_GPa": -67.8, "gap_slope_with_log_volume_eV": 1.51, "least_direct_gap_slope_with_log_volume_eV": 1.27, "log_moment_slope_with_log_volume": 0.01, "hydrostatic_bulk_modulus_GPa": 22.3}, "ground_state": {"method": "r²SCAN", "program": "dft", "energy_above_hull_meV_per_atom": 6, "band_gap_eV": 1.51, "magnetic_order": "ferromagnetic"}, "notes_on_the_results": {"notes": ["With 2% less and more volume (steps of 0.02 in ln V), and the shape and atoms relaxed, in the same magnetic order, the pressure changes by +0.47 and −0.42 GPa, which is a bulk modulus of 22.3 GPa. Each 1% of volume changes a by 0.48%, b by 0.22% and c by 0.30%.", "The r²SCAN gap changes by −30 meV when squeezed and by +31 meV when stretched, so dE/d ln V is 1.51 eV and dE/dP is −67.8 meV per GPa.", "The least direct gap changes by −25 meV when squeezed and by +26 meV when stretched, so its dE/d ln V is 1.27 eV and its dE/dP is −57.2 meV per GPa.", "The integral of the spin density's size, which is 0.65 μB per atom, changes by −0.01% when squeezed and by +0.01% when stretched, so d ln m/d ln V is 0.01. The net moment doesn't change.", "The remaining notes are on the crystal's structure and ground state.", "The crystal lies 6 meV per atom above another structure of this formula, one built by analogy with a form of CaB₂H₈, in space group C2/c."]}, "run_times": {"this_property": ["r²SCAN relaxation in a fixed cell, 8 runs (44 atoms, 96 k-points, spin-polarised): from 23 s (2 steps) to 53 s (6 steps) on 16 vCPUs (AMD EPYC), summing to 4.6 min.", "r²SCAN single point with band energies, 3 runs (44 atoms, 96 k-points, spin-polarised): from 22 s (bands at 30 k-points) to 24 s (bands at 28 k-points) on 16 vCPUs (AMD EPYC), summing to 70 s.", "Together these used 92 vCPU-minutes."]}}